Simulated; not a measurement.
{"formula": "Sr6Bi2AsP", "space_group": "P2_1/c", "property": "refractive index and optical absorption", "method": {"name": "r²SCAN+rVV10 by independent particles, moved to HSE06's gap, without excitons, local fields, phonons or spin–orbit coupling", "program": "dft", "known_error": "In our tests on 54 crystals with direct gaps over 1.2 eV, it missed the refractive index measured below the gap by 3% on average, while Abbe numbers were about a quarter too high, and absorption near the edge was often only half the measured."}, "notes": ["If p, d or f levels of Bi form a band edge, spin–orbit coupling mixes them, which can shrink the spread between polarisations.", "The onsets share the error of HSE06's gap. In our tests on 56 compounds of Tl, Pb or Bi, HSE06 without spin–orbit coupling missed the measured gap by 0.5 eV on average, and was usually too wide.", "The remaining notes are on the crystal's structure and ground state.", "Without spin–orbit coupling, the gap in r²SCAN+rVV10 of a compound of Pb, Bi or Po can be far wider than the real one, as it is in PbTe and Bi₂Te₃.", "With spin–orbit coupling a gap in r²SCAN+rVV10 is usually too narrow, so it needn't be nearer the real one than the gap without."], "caution": "Some of these results are doubtful; see the notes after them.", "structure": {"cell": {"a": 7.91, "b": 8.39, "c": 13.8, "beta": 124.96}, "sites": [["Sr", "4e", 0.136, 0.1923, 0.4429], ["Sr", "4e", 0.2541, 0.6968, 0.4422], ["Sr", "4e", 0.3669, 0.0479, 0.2524], ["Bi", "4e", 0.2286, 0.0711, 0.7499], ["As", "2a", 0, 0, 0], ["P", "2d", 0.5, 0, 0.5]], "relaxed_in": "r²SCAN+rVV10", "starting_structure": "a calculated one from the Alexandria database"}, "values": {"refractive_index_at_long_wavelengths": 2.89, "electronic_permittivity": 8.33, "refractive_index_at_589_nm": 3.89, "refractive_index_at_589_nm_by_polarisation": {"nearly perpendicular to the ab plane": 3.77, "along b": 3.95, "at 9° from a": 3.95}, "birefringence_at_long_wavelengths": 0.08, "birefringence_at_589_nm": 0.186, "abbe_number": null, "onset_of_direct_absorption_at_1_per_μm_eV": 1.27, "onset_above_band_gap_eV": 0.14, "onset_of_direct_absorption_at_10_per_μm_eV": 2.08, "direct_absorption_at_589_nm_per_μm": 12, "efficiency_of_an_ideal_solar_cell_0.5_μm_thick_by_direct_absorption_percent": 29.0}, "ground_state": {"method": "r²SCAN+rVV10", "program": "dft", "energy_above_hull_meV_per_atom": 4, "magnetic_order": "none"}, "notes_on_the_results": {"notes": ["Every transition is moved up by 0.11 eV, which makes the least direct gap 1.13 eV, as in HSE06. That is also its band gap.", "The transition across r²SCAN+rVV10's least direct gap, at Γ, is allowed: its Kane energy 2|p|²/m is 1.71 eV, as a mean over polarisations. Another strong transition lies only 0.11 eV higher, and isn't counted.", "Some polarisation reaches 1 per μm at 1.19 eV, and at 1.32 eV all of them do, a spread of 0.13 eV. The first polarisation lies nearly perpendicular to the ab plane and the last at 11° from a, 85° apart.", "Up to 8 eV, the mean ε₂, smoothed, has a peak of 13 at 2.9 eV.", "Light of 589 nm lies above the direct gap, so the index there is the real part of a complex one, which we haven't tested and which can change fast with the wavelength. The mean index rises by 0.1702 from 656 to 486 nm, for an Abbe number of 17.0, which doesn't count, since the crystal absorbs at or near those wavelengths.", "Sunlight (AM1.5G) offers 43.2 mA/cm² above the band gap of 1.13 eV, of which a film 500 nm thick on a mirror, with no reflection at its front, absorbs 37.7. With only the radiative loss of a perfect absorber with that gap, a film's efficiency would be 29.0%.", "Spin–orbit coupling, which is left out, narrows the least direct gap by 0.29 eV, and may move the onsets by as much."]}, "run_times": {"this_property": ["HSE06 single point with band energies (20 atoms, 18 k-points, bands at 6 k-points): 48 s on 32 vCPUs (AMD EPYC).", "r²SCAN+rVV10 single point with independent-particle optics, 2 runs (20 atoms, 24 k-points): 28 s (1 k-point for the optics, 95 empty bands) and 12 min (186 empty bands) on 16 vCPUs (AMD EPYC).", "Together these used 3.8 vCPU-hours."]}}